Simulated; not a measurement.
{"formula": "Cs2Ag2PdBr6", "space_group": "C2/m", "property": "band gap", "method": {"name": "HSE06, without phonons or spin–orbit coupling, but for the values that name the coupling", "program": "dft", "known_error": "In our tests on nine compounds of Pd, Pt or Ir without moments, none an oxide, fluoride or chloride, HSE06 missed the measured gap by 0.3 eV on average, either way."}, "notes": ["HSE06's band edges were sought on its k-mesh, at points where the ground state's bands lie at or near their edges, and where its own levels pointed to a narrower gap. So a place that symmetry doesn't fix is usually taken from those bands, and is only rough.", "Coordinates of k are in the reciprocal axes of the conventional cell."], "structure": {"cell": {"a": 15.837, "b": 7.481, "c": 5.949, "beta": 97.45}, "sites": [["Cs", "4i", 0.1932, 0, 0.7413], ["Ag", "4i", 0.4736, 0, 0.2444], ["Pd", "2a", 0, 0, 0], ["Br", "4i", 0.315, 0, 0.2838], ["Br", "8j", 0.0816, 0.2279, 0.2305]], "relaxed_in": "r²SCAN+rVV10", "starting_structure": "a calculated one from the Alexandria database"}, "values": {"band_gap_eV": 2.38, "gap_type": "indirect", "valence_top_at": "Γ", "conduction_bottom_at": "near k = (0.09, 0.47, −0.49)", "least_direct_gap_eV": 2.62, "least_direct_gap_at": "zone-boundary point k = (0.5, 0.5, −0.5)", "band_gap_with_spin_orbit_eV": 2.37}, "ground_state": {"method": "r²SCAN+rVV10", "program": "dft", "energy_above_hull_meV_per_atom": 22, "band_gap_eV": 1.46, "magnetic_order": "none"}, "notes_on_the_results": {"notes": ["The gap with spin–orbit coupling is HSE06's, less the 0.01 eV that the coupling takes from the gap in r²SCAN on this structure."]}, "run_times": {"this_property": ["HSE06 single point with band energies (11 atoms, 48 k-points, bands at 4 k-points): 43 s on 16 vCPUs (Intel Xeon).", "r²SCAN single point, 2 runs (11 atoms): 7 s (30 k-points) and 12 s (120 k-points) on 4 vCPUs (AMD EPYC).", "r²SCAN single point with band energies (11 atoms, 30 k-points, bands at 68 k-points): 13 s on 16 vCPUs (Intel Xeon).", "r²SCAN single point with band energies, 2 runs (11 atoms, 30 k-points): 13 s (bands at 30 k-points) and 16 s (bands at 42 k-points) on 4 vCPUs (AMD EPYC).", "r²SCAN+SOC single point with band energies (11 atoms, 30 k-points, with a search for the band edges over many further k-points): 15 s on 16 vCPUs (Intel Xeon).", "Together these used 22 vCPU-minutes.", "Of these, the runs added for a study of the band edges with spin–orbit coupling (methods run: r²SCAN, r²SCAN+SOC) used 11 vCPU-minutes.", "A calculation may also rest on runs that weren't added for it."]}}